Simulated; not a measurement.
{"material": "amorphous La₀.₆Al₀.₄O₁.₅ on SiGe", "family": "amorphous insulators on silicon, germanium and other cubic channels", "design": {"channel": "SiGe", "host": "La", "guest": "Al", "share": 0.4, "nitrogen": 0}, "what": "one cell of amorphous La₀.₆Al₀.₄O₁.₅", "formula": "Al16La24O60", "method": "Quenched from the melt with the learned potential PET-MAD, which also gave the vibrations, and relaxed with its cell in r²SCAN (our DFT code). The gap with vibrations is from one snapshot, so its difference from the gap at rest is noisy. A gap is at Γ. It passes over one filled level for every 20 anions, and up to as many empty ones that are spread over fewer than ten atoms. The optical permittivity is from r²SCAN in VASP.", "check_against_measurements": {"summary": "This method failed its check, against internal photoemission from one group on 12 channels and photoemission from seven groups on silicon. Between channels, a change in the insulator's conduction edge over the channel's valence edge was 0.68 eV off (root mean square), where 0.5 was allowed and predicting no change gives 0.70. A change of insulator was 0.69 eV off for electrons, against 0.64, and 0.87 for holes, against 0.92. Without silica, both were about twice as far off as predicting no change. Against internal photoemission, the conduction edges of insulators other than silica lay 0.5 eV too low on silicon, on average, and 0.5 eV too high on germanium. Barriers for holes were 0.7 eV too high on average, and Al₂O₃'s and HfO₂'s on silicon 0.9 to 2.3 eV too high. Nine of the alloy channels weren't compared, SiGe among them. The channel's gap, which the barrier for electrons subtracts, is unchecked, as are the density, the permittivity and the bonds.", "properties": {}}, "caveats": ["By our own rule, a cell is partly crystallised if its cations' strongest Bragg peak is over half a perfect crystal's. Glassy ones have 0.15 to 0.4 of it, and some lie between.", "The hybrid's gaps of these glasses can miss those of real films by about 2 eV either way. Silica's is 9.9 eV against a measured 8.9 (Afanas'ev and Stesmans, 2000)."], "quench_ps": 14.1, "partly_crystallised": false, "density_g_cm3": 5.048, "optical_permittivity_zz": 3.596, "gap_ev": {"r2scan": 4.144, "hse06": 5.16, "dielectric_dependent_pbe0": 6.144, "dielectric_dependent_pbe0_with_vibrations": 5.96}, "cations": {"Al": {"anions_around": 4.188, "median_bond_angstrom": 1.777}, "La": {"anions_around": 6.708, "median_bond_angstrom": 2.468}}, "largest_force_left_ev_angstrom": 0.054, "structure_from_learned_potential": {"lattice_angstrom": [[11.591, 0.0, 0.0], [0.0, 11.591, 0.0], [0.0, 0.0, 11.591]], "sites_fractional": [["O", 0.0872, 0.7854, 0.7721], ["Al", 0.705, 0.1796, 0.1394], ["La", 0.5435, 0.7268, 0.796], ["O", 0.0386, 0.9133, 0.3629], ["Al", 1.0, 0.7714, 0.317], ["O", 0.6506, 0.084, 0.2407], ["La", 0.3613, 0.5107, 0.8974], ["Al", 0.5884, 0.499, 0.6431], ["O", 0.3608, 0.0407, 0.3354], ["La", 0.186, 0.2214, 0.0798], ["La", 0.6906, 0.0488, 0.6241], ["O", 0.6654, 0.8498, 0.6935], ["O", 0.726, 0.5786, 0.3052], ["O", 0.7744, 0.4811, 0.9876], ["O", 0.7191, 0.2458, 0.5361], ["La", 0.9054, 0.3624, 0.0957], ["O", 0.4924, 0.4483, 0.2661], ["O", 0.0655, 0.2041, 0.9213], ["La", 0.0586, 0.6449, 0.6173], ["O", 0.0539, 0.2897, 0.2267], ["O", 0.6108, 0.1809, 0.7613], ["Al", 0.2435, 0.6572, 0.1746], ["O", 0.3533, 0.2341, 0.223], ["O", 0.3721, 0.9296, 0.5349], ["O", 0.8496, 0.1552, 0.1057], ["O", 0.3339, 0.0879, 0.0107], ["O", 0.4077, 0.9899, 0.8145], ["O", 0.7113, 0.3173, 0.2055], ["O", 0.5813, 0.0526, 0.458], ["La", 0.9854, 0.1164, 0.3046], ["La", 0.4392, 0.1946, 0.8615], ["La", 0.5994, 0.2749, 0.3964], ["O", 0.8666, 0.9998, 0.7338], ["O", 0.9273, 0.5269, 0.209], ["O", 0.8729, 0.7587, 0.611], ["O", 0.2857, 0.3593, 0.3771], ["La", 0.0566, 0.8747, 0.0764], ["O", 0.3691, 0.3923, 0.0659], ["Al", 0.3496, 0.9469, 0.9476], ["La", 0.0932, 0.3622, 0.8061], ["O", 0.6603, 0.7831, 0.4456], ["O", 0.8977, 0.9172, 0.9762], ["O", 0.5364, 0.4372, 0.5148], ["La", 0.8755, 0.8005, 0.8172], ["Al", 0.3524, 0.3999, 0.2269], ["O", 0.4642, 0.5332, 0.7229], ["La", 0.7228, 0.9103, 0.3172], ["La", 0.5567, 0.6228, 0.3729], ["Al", 0.0786, 0.5789, 0.9734], ["O", 0.1522, 0.812, 0.5419], ["La", 0.58, 0.4167, 0.0803], ["La", 0.2421, 0.875, 0.3808], ["O", 0.1675, 0.1494, 0.4109], ["Al", 0.7213, 0.7583, 0.5823], ["O", 0.1343, 0.7405, 0.2444], ["O", 0.2009, 0.5414, 0.523], ["La", 0.3287, 0.4051, 0.5802], ["La", 0.4651, 0.0608, 0.1619], ["O", 0.736, 0.6584, 0.8519], ["O", 0.3736, 0.727, 0.2114], ["O", 0.1561, 0.5767, 0.8363], ["O", 0.2144, 0.8798, 0.9356], ["La", 0.2588, 0.9137, 0.6955], ["Al", 0.6716, 0.3083, 0.8148], ["O", 0.8181, 0.9838, 0.466], ["O", 0.3987, 0.1974, 0.4917], ["Al", 0.435, 0.0483, 0.4709], ["O", 0.9271, 0.5011, 0.7552], ["La", 0.8945, 0.1058, 0.905], ["Al", 0.795, 0.5161, 0.8344], ["La", 0.106, 0.4508, 0.3568], ["Al", 0.303, 0.2018, 0.3664], ["Al", 0.1125, 0.1795, 0.5509], ["Al", 0.4859, 0.7476, 0.1058], ["O", 0.2446, 0.5152, 0.2212], ["O", 0.8176, 0.2844, 0.8496], ["O", 0.6133, 0.761, 0.1886], ["O", 0.4516, 0.8811, 0.0386], ["Al", 0.8668, 0.5514, 0.3476], ["O", 0.6408, 0.633, 0.6073], ["O", 0.2004, 0.6651, 0.0258], ["La", 0.7919, 0.6628, 0.1024], ["O", 0.9045, 0.4373, 0.4389], ["O", 0.9662, 0.678, 0.9866], ["O", 0.1435, 0.0668, 0.6449], ["O", 0.5843, 0.188, 0.0449], ["Al", 0.2003, 0.7339, 0.8697], ["O", 0.1215, 0.3216, 0.6022], ["O", 0.074, 0.4329, 0.0027], ["O", 0.9654, 0.1644, 0.5158], ["O", 0.9667, 0.655, 0.4056], ["La", 0.9782, 0.9476, 0.5703], ["O", 0.8916, 0.8011, 0.2153], ["O", 0.1036, 0.0524, 0.1545], ["La", 0.8745, 0.3344, 0.5983], ["O", 0.3392, 0.7304, 0.8086], ["O", 0.2975, 0.3422, 0.7939], ["O", 0.5503, 0.3662, 0.8895], ["O", 0.7008, 0.4351, 0.7272], ["O", 0.504, 0.6351, 0.0024]]}, "structure_after_r2scan": {"lattice_angstrom": [[11.537, 0.294, 0.016], [0.294, 11.456, -0.221], [0.016, -0.221, 11.773]], "sites_fractional": [["O", 0.0924, 0.7757, 0.7565], ["Al", 0.7164, 0.1723, 0.1501], ["La", 0.5438, 0.7736, 0.8287], ["O", 0.0329, 0.924, 0.363], ["Al", 0.9996, 0.7814, 0.3134], ["O", 0.6497, 0.0965, 0.2563], ["La", 0.368, 0.5056, 0.8963], ["Al", 0.5699, 0.5201, 0.6441], ["O", 0.3859, 0.0352, 0.3239], ["La", 0.1849, 0.2146, 0.0784], ["La", 0.702, 0.0704, 0.631], ["O", 0.6647, 0.876, 0.7117], ["O", 0.7248, 0.5901, 0.2864], ["O", 0.7814, 0.4687, 0.9787], ["O", 0.7248, 0.2545, 0.5191], ["La", 0.9121, 0.3637, 0.1042], ["O", 0.4968, 0.4423, 0.2662], ["O", 0.0294, 0.2178, 0.9393], ["La", 0.0463, 0.6423, 0.5998], ["O", 0.0606, 0.2905, 0.2318], ["O", 0.556, 0.211, 0.7126], ["Al", 0.2505, 0.6594, 0.1777], ["O", 0.3585, 0.2259, 0.2123], ["O", 0.3708, 0.9294, 0.5202], ["O", 0.8649, 0.1479, 0.1268], ["O", 0.3331, 0.0811, 0.0062], ["O", 0.4104, 0.9622, 0.8157], ["O", 0.714, 0.3188, 0.2024], ["O", 0.5917, 0.0275, 0.4734], ["La", 0.9867, 0.1208, 0.3066], ["La", 0.4395, 0.1903, 0.8668], ["La", 0.5978, 0.2862, 0.3871], ["O", 0.8792, 0.9965, 0.7425], ["O", 0.9356, 0.5325, 0.2133], ["O", 0.8543, 0.7443, 0.6233], ["O", 0.2908, 0.3554, 0.3683], ["La", 0.0499, 0.8799, 0.0777], ["O", 0.3841, 0.3871, 0.0654], ["Al", 0.3361, 0.9386, 0.9433], ["La", 0.089, 0.362, 0.8156], ["O", 0.6563, 0.7656, 0.4618], ["O", 0.8909, 0.926, 0.9756], ["O", 0.5539, 0.4722, 0.5015], ["La", 0.8823, 0.801, 0.8192], ["Al", 0.3594, 0.3937, 0.2212], ["O", 0.4395, 0.4886, 0.7077], ["La", 0.7125, 0.91, 0.3424], ["La", 0.5486, 0.6242, 0.367], ["Al", 0.0899, 0.581, 0.9869], ["O", 0.1558, 0.8035, 0.5261], ["La", 0.5886, 0.4229, 0.0781], ["La", 0.2379, 0.8971, 0.3693], ["O", 0.1845, 0.1381, 0.4105], ["Al", 0.701, 0.7648, 0.6042], ["O", 0.1356, 0.746, 0.2438], ["O", 0.1872, 0.5227, 0.5238], ["La", 0.3244, 0.3853, 0.5786], ["La", 0.482, 0.0486, 0.1484], ["O", 0.7392, 0.6716, 0.8753], ["O", 0.3789, 0.7279, 0.2198], ["O", 0.158, 0.5713, 0.847], ["O", 0.2012, 0.8767, 0.9301], ["La", 0.2686, 0.8888, 0.6777], ["Al", 0.6449, 0.3161, 0.7764], ["O", 0.821, 0.9818, 0.4804], ["O", 0.4111, 0.1972, 0.4773], ["Al", 0.4458, 0.0424, 0.4655], ["O", 0.9184, 0.4913, 0.7598], ["La", 0.8656, 0.113, 0.909], ["Al", 0.7861, 0.5233, 0.8369], ["La", 0.1097, 0.4593, 0.3465], ["Al", 0.3131, 0.1958, 0.355], ["Al", 0.1234, 0.1687, 0.5496], ["Al", 0.4863, 0.7485, 0.1129], ["O", 0.2534, 0.5171, 0.2214], ["O", 0.7816, 0.2409, 0.7729], ["O", 0.6105, 0.7958, 0.1839], ["O", 0.4418, 0.8669, 0.0282], ["Al", 0.8634, 0.5659, 0.3457], ["O", 0.5995, 0.6662, 0.6565], ["O", 0.2122, 0.6643, 0.0318], ["La", 0.7919, 0.6757, 0.0997], ["O", 0.906, 0.4596, 0.444], ["O", 0.9747, 0.6858, 0.9925], ["O", 0.1527, 0.0496, 0.6343], ["O", 0.6189, 0.1549, 0.0345], ["Al", 0.1985, 0.7281, 0.8624], ["O", 0.1353, 0.3053, 0.618], ["O", 0.081, 0.4354, 0.0149], ["O", 0.9757, 0.1648, 0.5134], ["O", 0.9588, 0.674, 0.4025], ["La", 0.9834, 0.9437, 0.5747], ["O", 0.8892, 0.8116, 0.2143], ["O", 0.1221, 0.0462, 0.1655], ["La", 0.8743, 0.3405, 0.5934], ["O", 0.3442, 0.7184, 0.8138], ["O", 0.289, 0.3241, 0.8273], ["O", 0.5534, 0.3594, 0.8918], ["O", 0.6866, 0.4552, 0.7282], ["O", 0.5183, 0.6252, 0.0219]]}, "run_times": ["r²SCAN and HSE06 on the channel's crystal in our DFT code (8 atoms): 40 s on 16 vCPUs (AMD EPYC).", "melt, quench and vibrations of the glass with PET-MAD, 6 runs (100 atoms): 806 to 864 s each on 4 vCPUs (Intel Xeon).", "r²SCAN relaxation of the glass in our DFT code, 6 runs (100 atoms): 93 to 363 s each on 16 vCPUs (AMD EPYC, Intel Xeon).", "levels of the glass in our DFT code, once with HSE06 and twice with dielectric-dependent PBE0, 6 runs (100 atoms): 216 to 385 s each on 16 vCPUs (AMD EPYC).", "melt and quench of the insulator on the channel with PET-MAD, 10 runs (224 atoms): 585 to 1,406 s each on 16 vCPUs (AMD EPYC, Intel Xeon).", "r²SCAN relaxation of the stack in our DFT code, 10 runs (224 atoms): 235 to 624 s each on 16 vCPUs (AMD EPYC, Intel Xeon)."]}